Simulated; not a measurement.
{"fragment": "cyclo[CH2CH2CHCHCH]", "formula": "C5H7", "face": "D0₂₃-ZrAl₃(110)", "about": "Part of a network of reactions for the thermal atomic layer deposition of ZrAl3 on itself. The slab was cut from the crystal at rev-vdW-DF2's lattice (a = 4.007, c = 17.296 Å), and is 8.6 Å thick, with its lowest 57% of atoms held and Al outermost. In rev-vdW-DF2 it had the lowest surface energy of 26 endings of 5 low-index faces that aren't polar, each in its smallest cell, at chemical potentials midway between those of the film's equilibria with its two neighbouring solids. In rev-vdW-DF2's tests of this slab with Cl, CO and an adatom, a finer k-mesh than the energies' moved an energy of adsorption by up to 0.03 eV (1.9%), a wider cell (where the site was the same) by 0.01 eV (0.7%), and more held layers by 0.05 eV (3.6%), where the percentages are of those energies' mean size. The film is taken to be this form of the crystal, though it may grow in another, or be amorphous.", "method": "Plane-wave PAW DFT. rev-vdW-DF2 made the structures and vibrations, from starts that learned potentials proposed, and r²SCAN+rVV10, optB88-vdW and RPBE are single points on those structures. optB88-vdW is close kin to rev-vdW-DF2, so their agreement shows little, and RPBE has no dispersion, so it binds large fragments too weakly. A star marks what is adsorbed. Each fragment is alone in its cell on a clean face, where a film that grows is crowded and rough. Energies are electronic, with no zero-point energy unless they say so. The slab is Al66Zr18, with its lowest 48 atoms held, in a cell of 1.47 nm² by 25 Å, with a dipole correction. Its k-mesh is 2×2 shifted for structures and 3×3 shifted for energies, which are extrapolated from a Gaussian smearing of 0.2 eV. Each energy had a search for lower electronic states. rev-vdW-DF2's also tested for a magnet, and the other methods have spin only where it found one. Free molecules and solids were relaxed in rev-vdW-DF2 too, in cells and meshes of their own, and each method has one cutoff for them and the slab. Atoms count as bonded within 1.22 times the sum of their covalent radii plus 0.1 Å, and hollows of different stacking aren't told apart. Wavenumbers are with the slab held still, so by the reduced mass the stretch of a bond to one of its atoms is too low, by up to about half where that atom is much the lighter.", "search": "The learned potential PET-MAD relaxed 112 starts, which were made by docking it at random sites. It then tried 96 changes to the lowest. Another learned potential relaxed 144 more starts. DFT relaxed 4 of the proposed structures.", "known_errors": ["Against 9 binding energies of H, O and small molecules on Ru, Rh and Ir, derived from measurements, the mean absolute error was 0.33 eV (29% of the mean size) in rev-vdW-DF2, 0.49 (43%) in r²SCAN+rVV10, 0.33 (29%) in optB88-vdW and 0.29 (25%) in RPBE. In rev-vdW-DF2, all of them were too strong. RPBE's error is mostly that of NH₃ and two alkanes, which it binds too weakly or not at all. In rev-vdW-DF2, 7 differences between them of over 0.2 eV (0.61 on average) were 25% off, and 100% had the right sign. So rev-vdW-DF2 missed our pass mark (0.2 eV and 25%, with differences under 50% off and 85% right in sign). Trends between faces are barely tested. No measured case had a halogen, a precursor or a large ligand, or was on Mo or a compound.", "A random 75 early fragments were searched again, about three times as hard and from another seed. In rev-vdW-DF2 that found a state over 0.1 eV lower (3% of a mean formation energy) in 6 of them, by at most 0.8 eV. The larger ones among them had had about 50 to 65 starts on PET-MAD, where later ones have 112."], "formation_energy_eV": {"reaction": "5 CH4(g) → cyclo[CH2CH2CHCHCH]* + 6.5 H2(g)", "rev-vdW-DF2": 4.26, "r²SCAN+rVV10": 4.88, "optB88-vdW": 4.2, "RPBE": 5.62, "range": "1.42 eV, 30% of their mean size (0.68 eV without RPBE)", "signs": "agree"}, "in_rev-vdW-DF2": {"bonded": "C to 1 Al (×2)", "bonds_to_the_slab_Å": {"C3–Al(s)": [2.23], "C11–Al(s)": [2.11]}, "own_bonds_Å": {"C1–C3": 1.4, "C3–C5": 1.53, "C5–C8": 1.56, "C1–C11": 1.44, "C8–C11": 1.54}, "bader_charge_e": -0.84, "bader_charges_e": {"C1": -0.09, "C3": -0.4, "C5": 0.04, "C8": 0.04, "C11": -0.49}, "work_function_eV": {"clean": 4.21, "with_it": 3.89}, "largest_move_of_a_slab_atom_Å": 0.22, "poses_and_their_eV_above_it_on_the_structures_mesh": [["C to 1 Al (×2)", 0.0], ["C to 1 Al (×2)", 0.11], ["C to 1 Al (×2)", 0.29]], "structure_Å": "C1 0.00 0.00 2.25; H2 0.72 -0.82 2.15; C3 -1.38 -0.19 2.32; H4 -1.81 -1.15 2.61; C5 -2.03 1.14 2.73; H6 -2.82 1.45 2.02; H7 -2.52 1.03 3.71; C8 -0.85 2.16 2.77; H9 -1.08 3.07 2.20; H10 -0.65 2.47 3.81; C11 0.37 1.39 2.22; H12 1.36 1.63 2.62; Al(s) -1.48 -0.53 0.12; Al(s) 0.71 1.69 0.16"}, "run_times": ["a search for a fragment's poses with the learned potential PET-MAD (96 atoms): 784 s on 16 vCPUs (AMD EPYC).", "relaxations with a learned potential, and not DFT (96 atoms): 25 s on one shared H100.", "rev-vdW-DF2 relaxation of a slab, 5 runs (84 to 96 atoms): 34 to 593 s each on 16 vCPUs (AMD EPYC, Intel Xeon).", "rev-vdW-DF2 single point on a slab, with a search for lower electronic states, 3 runs (84 to 96 atoms): 63 to 481 s each on 16 vCPUs (AMD EPYC, Intel Xeon).", "r²SCAN+rVV10 single point on a slab, with a search for lower electronic states, 2 runs (84 to 96 atoms): 99 to 146 s each on 16 vCPUs (AMD EPYC, Intel Xeon).", "optB88-vdW single point on a slab, with a search for lower electronic states, 2 runs (84 to 96 atoms): 35 to 56 s each on 16 vCPUs (AMD EPYC).", "RPBE single point on a slab, with a search for lower electronic states, 2 runs (84 to 96 atoms): 29 to 31 s each on 16 vCPUs (AMD EPYC).", "rev-vdW-DF2 force constants of an adsorbate by finite differences in the DFT code, 2 runs (96 atoms): 619 to 869 s each on 16 vCPUs (AMD EPYC, Intel Xeon)."]}